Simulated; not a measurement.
{"material": "amorphous Zr₇₆La₂₄ oxide", "nominal_atomic_percent": {"La": 8.33, "O": 65.28, "Zr": 26.39}, "how_its_cells_were_made": "The learned potential PET-MAD-S 1.6 cooled 6 melts of about 98 atoms (starting temperature 4000 to 4400 K) at 89 to 97 K/ps, with its pressure corrected to DFT's, to 45% of their starting temperature, and then to 300 K in a few ps. VASP, in r²SCAN+rVV10 without spin, then relaxed each glass's atoms and volume at 0 K. Springs kept the hot anions from pairing. So fast a quench leaves more disorder than a real glass has, and the composition may really crystallise or unmix.", "cell": "Number 5 of 6. One cell's values scatter about the glass's.", "atoms_in_the_cell": {"La": 8, "O": 64, "Zr": 26}, "structure": {"method": "A learned potential's quench, last relaxed in r²SCAN+rVV10 by our DFT code.", "cubic_cell_side_angstrom": 10.887, "positions_angstrom": {"La": [[9.43, 0.83, 7.59], [9.33, 10.5, 0.21], [7.91, 9.69, 4.01], [10.29, 1.6, 3.46], [7.16, 3.08, 9.69], [2.2, 9.78, 8.85], [3.91, 2.85, 3.84], [2.79, 6.78, 6.18]], "O": [[6.12, 1.62, 3.93], [1.61, 6.47, 4.19], [9.87, 9.45, 7.33], [0.07, 2.67, 6.94], [9.39, 2.98, 10.74], [2.29, 9.01, 5.07], [5.67, 1.02, 10.88], [1.18, 8.29, 7.16], [0.03, 5.26, 10.82], [4.65, 8.01, 4.85], [6.12, 6.07, 10.77], [10.25, 8.2, 4.57], [6.33, 10.34, 7.66], [1.6, 7.08, 1.54], [5.33, 5.95, 6.15], [7.26, 7.72, 5.56], [3.41, 5.57, 8.29], [0.18, 0.84, 1.4], [3.75, 0.92, 5.58], [9.33, 6.54, 6.8], [0.03, 0.83, 9.58], [1.95, 3.47, 10.01], [4.89, 8.43, 10.49], [0.69, 5.63, 7.94], [5.71, 9.84, 2.75], [8.47, 4.25, 7.81], [7.24, 9.3, 0.25], [4.79, 3.69, 10.28], [9.68, 8.38, 9.92], [3.04, 2.46, 7.99], [0.93, 10.43, 3.57], [8.64, 6.43, 0.68], [5.76, 4.61, 3.44], [7.16, 4.07, 0.98], [1.42, 2.72, 4.28], [5.52, 2.17, 8.15], [5.86, 10.21, 5.31], [3.68, 0.59, 2.8], [2.98, 8.98, 2.66], [8.07, 0.45, 2.26], [7.88, 0.6, 9.45], [7.67, 5.24, 5.1], [1.12, 7.48, 9.72], [2.98, 4.55, 2.47], [7.65, 7.26, 3.08], [8.67, 3.42, 3.14], [2.46, 1.37, 0.37], [10.48, 4.82, 4.99], [10.26, 5.94, 2.66], [2.92, 4.07, 5.97], [6.68, 7.51, 8.23], [7.73, 1.91, 6.0], [6.01, 4.95, 8.38], [5.12, 6.89, 2.14], [1.23, 0.28, 6.87], [0.17, 3.46, 1.89], [10.46, 8.79, 1.81], [4.97, 2.68, 1.78], [4.1, 8.2, 7.8], [4.09, 0.03, 9.18], [5.46, 3.22, 5.79], [3.5, 6.1, 10.8], [2.35, 9.49, 0.29], [9.65, 0.05, 5.15]], "Zr": [[1.95, 2.15, 6.34], [9.29, 6.43, 4.41], [9.16, 4.44, 1.3], [5.09, 4.6, 1.24], [1.08, 8.18, 3.21], [0.49, 2.37, 10.87], [10.43, 7.7, 8.16], [2.05, 10.82, 1.76], [4.46, 3.95, 7.38], [0.43, 9.75, 5.71], [4.01, 9.99, 4.24], [6.0, 0.82, 2.05], [5.95, 6.53, 4.15], [5.77, 8.61, 6.68], [1.16, 4.67, 3.25], [7.19, 3.29, 4.47], [10.26, 4.54, 6.96], [4.94, 6.66, 9.22], [10.6, 7.23, 0.5], [7.28, 5.88, 7.09], [3.48, 7.85, 1.02], [6.92, 7.47, 1.02], [5.82, 1.16, 6.35], [1.79, 5.45, 9.73], [6.07, 10.32, 9.69], [3.81, 1.99, 9.9]]}}, "density": {"method": "The volume that VASP's r²SCAN+rVV10 gave after the learned potential's quench.", "known_error": "It was 4% from the measured density (root mean square) in 45 oxide glasses and dense films.", "g_per_cm3": 5.8}, "thermal_conductivity": {"method": "Calculated by the harmonic theory of Allen and Feldman, in r²SCAN+rVV10 without spin, by our plane-wave PAW DFT code. That relaxed the cell's atoms again at its volume, to 0.003 eV/Å, and found its force constants by perturbation theory, at 500 eV and Γ. They were interpolated to 4×4×4 wavevectors, with the long-ranged forces of the Born charges. A mode's diffusivity sums its couplings to the others by the heat flux, and we gave that sum's delta function a Gaussian's standard deviation of 1.1 meV, which is four spacings of the lower half of the modes. The modes have Bose–Einstein statistics, and the structure is frozen at every temperature. Anharmonicity, the long free paths of sound waves, any electrons' heat and a film's interfaces are left out.", "known_error": "It usually reads low, and it failed its check on films. For about 55 bulk oxide glasses at room temperature, it gave a median 0.8 of the measured value, and 0.65 to 1.1 for eight in ten. About a quarter of those were measured as diffusivities, which we multiplied by our own heat capacities. For 19 oxide and nitride films the median was 0.8 too, but that range was 0.5 to 1.6, and it predicted the changes between one laboratory's films no better than assuming none. In–Zn and In–Ga–Zn oxides read 0.45 to 0.75, and no oxide of Hf or Zr could be checked. Other temperatures are nearly unchecked, and the cold values can be much lower still, as Si₃N₄'s was at 100 K.", "at_300_k_w_per_m_k": 0.92, "along_x_y_and_z_at_300_k_w_per_m_k": [0.891, 0.931, 0.938], "by_temperature_w_per_m_k": {"100 K": 0.446, "150 K": 0.634, "200 K": 0.766, "250 K": 0.857, "300 K": 0.92, "400 K": 0.995, "500 K": 1.04, "600 K": 1.06}}, "dielectric_response": {"method": "Perturbation theory in r²SCAN+rVV10 by our DFT code, on a shifted 2×2×2 mesh, with the ions' part from the harmonic modes at Γ. One soft mode can dominate that part in a cell.", "known_error": "These weren't themselves checked against measurements. In 356 oxide cells both constants were a median 2% above those of a method in VASP, whose static constant erred by about 25% against measured oxides. That one was 1.6 to 1.8 times too high for five of nine films with much La or Zr, and only 0.4 to 0.6 of the four highest measured constants, those of Nb₂O₅, SrTa₂O₆, LaLuO₃ and a bismuth borate.", "electronic_dielectric_constant": 4.65, "static_dielectric_constant": 24.2, "mean_born_charges_e": {"La": 4.29, "O": -2.59, "Zr": 5.05}}, "run_times": ["r²SCAN+rVV10 relaxation, perturbation theory with a field and Allen–Feldman sums in our DFT code (98 atoms): 551 s on 16 vCPUs (AMD EPYC)."]}